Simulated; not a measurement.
{"material": "amorphous Ta₁O₁.₅₂N₀.₆₅ on Si₃Ge", "family": "amorphous insulators on silicon, germanium and other cubic channels", "design": {"channel": "Si3Ge", "host": "Ta", "guest": null, "share": 0.4, "nitrogen": 0.3}, "what": "one periodic stack of amorphous Ta₁O₁.₅₂N₀.₆₅ and Si₃Ge(001), with two interfaces", "formula": "Ta36Ge24N28O64Si64", "method": "A stack is periodic, with two abrupt interfaces on Si₃Ge(001), and has no native oxide, interlayer, hydrogen or fixed charge. The insulator has just enough extra anions to take the electrons of the faces' cut bonds. The channel is an unstrained, ordered cell of eight atoms, and not a random alloy. The insulator was melted and quenched between the faces by the learned potential PET-MAD, with every mass set to 25 u, under restraints that keep the channel whole, its back bonds free of anions, the anions apart and the film unpolarised. Then r²SCAN relaxed it for up to about eight steps at one k-point, with the channel's inner planes held, and lined up the two sides by the potentials at their atoms. The insulator's edges are medians over 6 cells of the glass alone, which PET-MAD quenched and r²SCAN relaxed. They are from PBE0 with 1/ε∞ of exact exchange, in one snapshot of PET-MAD's zero-point and 300 K vibrations. The channel's edges are HSE06's at r²SCAN's lattice, with the valence edge raised as spin–orbit coupling raises r²SCAN's. The code is our DFT code, but for the channel's lattice and spin–orbit shift and the glass's ε∞, which are VASP's.", "check_against_measurements": {"summary": "This method failed its check, against internal photoemission from one group on 12 channels and photoemission from seven groups on silicon. Between channels, a change in the insulator's conduction edge over the channel's valence edge was 0.68 eV off (root mean square), where 0.5 was allowed and predicting no change gives 0.70. A change of insulator was 0.69 eV off for electrons, against 0.64, and 0.87 for holes, against 0.92. Without silica, both were about twice as far off as predicting no change. Against internal photoemission, the conduction edges of insulators other than silica lay 0.5 eV too low on silicon, on average, and 0.5 eV too high on germanium. Barriers for holes were 0.7 eV too high on average, and Al₂O₃'s and HfO₂'s on silicon 0.9 to 2.3 eV too high. Nine of the alloy channels weren't compared, SiGe among them. The channel's gap, which the barrier for electrons subtracts, is unchecked, as are the density, the permittivity and the bonds.", "properties": {}}, "caveats": ["The potential feels no long-range field, and it sets where the ions near the interface end up, and so the interface's dipole. Melting eight pairs again in r²SCAN moved their mean barriers by up to 0.7 eV, and the standard errors leave that out.", "A stack has a gap if r²SCAN gives it over 0.3 eV at its one k-point. The others are averaged in, and the mean is unsound if they are the majority.", "By our own rule, a cell is partly crystallised if its cations' strongest Bragg peak is over half a perfect crystal's. Glassy ones have 0.15 to 0.4 of it, and some lie between.", "The hybrid's gaps of these glasses can miss those of real films by about 2 eV either way. Silica's is 9.9 eV against a measured 8.9 (Afanas'ev and Stesmans, 2000)."], "against_photoemission": "This very pair wasn't compared. In the check's Ta₂O₅ on Si, the barrier for holes is 0.53 eV above one group's measured value. Nitrogen moves the valence edge, and this design may miss by another amount.", "this_stack": {"electron_barrier_ev": -0.002, "hole_barrier_ev": 2.894, "r2scan_gap_at_one_k_point_ev": 0.41}, "mean_of_all_stacks": {"electron_barrier_ev": 0.237, "hole_barrier_ev": 2.66, "percent_with_a_gap": 80.0}, "partly_crystallised": false, "strongest_bragg_peak_of_the_cations": 0.23, "mean_atom_of_the_channel_faces": {"bonds_to_insulator_anions": 2.0, "bonds_to_insulator_cations": 0.0, "bonds_along_the_face": 0.0, "share_with_under_four_bonds": 0.0}, "largest_force_left_ev_angstrom": 0.134, "quench_ps": 14.1, "structure_from_learned_potential": {"lattice_angstrom": [[10.99, 0.0, 0.0], [0.0, 10.99, 0.0], [0.0, 0.0, 31.283]], "sites_fractional": [["Si", 0.0199, 0.0253, 0.4382], ["Si", 0.2275, 0.2197, 0.4375], ["Si", 0.0241, 0.5316, 0.4476], ["Si", 0.2313, 0.7354, 0.4422], ["Si", 0.5285, 0.0264, 0.448], ["Si", 0.7332, 0.2356, 0.4364], ["Si", 0.5323, 0.515, 0.4399], ["Si", 0.7303, 0.723, 0.4433], ["Ge", 0.1203, 0.3779, 0.4003], ["Si", 0.3793, 0.1173, 0.3984], ["Ge", 0.1225, 0.8721, 0.3968], ["Si", 0.378, 0.6257, 0.4001], ["Ge", 0.6273, 0.3761, 0.3929], ["Si", 0.8789, 0.1301, 0.3948], ["Ge", 0.6216, 0.8727, 0.4013], ["Si", 0.8806, 0.627, 0.3994], ["Si", 0.0005, 0.2551, 0.3518], ["Ge", 0.2525, 0.9971, 0.3521], ["Si", 0.997, 0.7501, 0.3522], ["Ge", 0.2532, 0.4999, 0.3539], ["Si", 0.4964, 0.2475, 0.3522], ["Ge", 0.7501, 0.9976, 0.3532], ["Si", 0.4977, 0.7506, 0.3539], ["Ge", 0.7579, 0.5041, 0.3515], ["Si", 0.1236, 0.1264, 0.3074], ["Si", 0.3764, 0.3736, 0.3074], ["Si", 0.1236, 0.6264, 0.3074], ["Si", 0.3764, 0.8736, 0.3074], ["Si", 0.6236, 0.1264, 0.3074], ["Si", 0.8764, 0.3736, 0.3074], ["Si", 0.6236, 0.6264, 0.3074], ["Si", 0.8764, 0.8736, 0.3074], ["Si", 0.9986, 0.0014, 0.2645], ["Si", 0.2514, 0.2486, 0.2645], ["Si", 0.9986, 0.5014, 0.2645], ["Si", 0.2514, 0.7486, 0.2645], ["Si", 0.4986, 0.0014, 0.2645], ["Si", 0.7514, 0.2486, 0.2645], ["Si", 0.4986, 0.5014, 0.2645], ["Si", 0.7514, 0.7486, 0.2645], ["Ge", 0.1236, 0.3736, 0.2205], ["Si", 0.3764, 0.1264, 0.2205], ["Ge", 0.1236, 0.8736, 0.2205], ["Si", 0.3764, 0.6264, 0.2205], ["Ge", 0.6236, 0.3736, 0.2205], ["Si", 0.8764, 0.1264, 0.2205], ["Ge", 0.6236, 0.8736, 0.2205], ["Si", 0.8764, 0.6264, 0.2205], ["Si", 0.9986, 0.2486, 0.1757], ["Ge", 0.2514, 0.0014, 0.1757], ["Si", 0.9986, 0.7486, 0.1757], ["Ge", 0.2514, 0.5014, 0.1757], ["Si", 0.4986, 0.2486, 0.1757], ["Ge", 0.7514, 0.0014, 0.1757], ["Si", 0.4986, 0.7486, 0.1757], ["Ge", 0.7514, 0.5014, 0.1757], ["Si", 0.1236, 0.1264, 0.1317], ["Si", 0.3764, 0.3736, 0.1317], ["Si", 0.1236, 0.6264, 0.1317], ["Si", 0.3764, 0.8736, 0.1317], ["Si", 0.6236, 0.1264, 0.1317], ["Si", 0.8764, 0.3736, 0.1317], ["Si", 0.6236, 0.6264, 0.1317], ["Si", 0.8764, 0.8736, 0.1317], ["Si", 0.0011, 0.0002, 0.0867], ["Si", 0.2505, 0.2486, 0.0888], ["Si", 0.0088, 0.4943, 0.088], ["Si", 0.2487, 0.749, 0.0929], ["Si", 0.5072, 0.9934, 0.0902], ["Si", 0.7415, 0.2604, 0.0887], ["Si", 0.5008, 0.5011, 0.0866], ["Si", 0.7627, 0.742, 0.089], ["Ge", 0.1225, 0.3598, 0.0404], ["Si", 0.3867, 0.1277, 0.0506], ["Ge", 0.1329, 0.8628, 0.0453], ["Si", 0.3737, 0.6377, 0.0494], ["Ge", 0.6234, 0.3824, 0.0363], ["Si", 0.8739, 0.1413, 0.0492], ["Ge", 0.6334, 0.8622, 0.0471], ["Si", 0.9099, 0.6395, 0.0458], ["Si", 0.957, 0.2709, 0.9957], ["Ge", 0.2821, 0.9824, 0.0079], ["Si", 0.0566, 0.7248, 0.9906], ["Ge", 0.2548, 0.5065, 0.0052], ["Si", 0.518, 0.2106, 0.9983], ["Ge", 0.7488, 0.0131, 0.0082], ["Si", 0.4784, 0.7741, 0.0034], ["Ge", 0.7877, 0.5205, 0.001], ["O", 0.2323, 0.9793, 0.7264], ["O", 0.3166, 0.6227, 0.9007], ["O", 0.1032, 0.441, 0.7135], ["Ta", 0.2725, 0.0457, 0.8646], ["N", 0.5044, 0.4469, 0.5726], ["O", 0.7673, 0.0879, 0.522], ["O", 0.6464, 0.3298, 0.8375], ["O", 0.1244, 0.1223, 0.455], ["N", 0.1174, 0.9053, 0.6439], ["O", 0.7613, 0.9782, 0.7705], ["N", 0.3683, 0.4442, 0.9662], ["O", 0.9656, 0.2787, 0.7299], ["Ta", 0.9622, 0.0704, 0.841], ["O", 0.8473, 0.0398, 0.6376], ["O", 0.6444, 0.8974, 0.92], ["O", 0.7854, 0.7627, 0.7263], ["O", 0.6133, 0.8087, 0.6714], ["N", 0.9887, 0.2428, 0.8207], ["Ta", 0.9496, 0.9049, 0.6226], ["O", 0.6287, 0.8623, 0.8318], ["O", 0.6874, 0.9095, 0.5586], ["Ta", 0.7592, 0.6704, 0.6734], ["N", 0.3555, 0.4676, 0.7054], ["O", 0.8691, 0.7594, 0.6406], ["O", 0.9238, 0.4498, 0.7902], ["O", 0.2658, 0.2958, 0.5612], ["O", 0.4617, 0.6427, 0.7908], ["Ta", 0.3873, 0.8723, 0.5255], ["Ta", 0.1348, 0.2893, 0.5959], ["Ta", 0.5971, 0.69, 0.823], ["O", 0.1493, 0.6631, 0.672], ["N", 0.8512, 0.5347, 0.6937], ["N", 0.1725, 0.3959, 0.9116], ["O", 0.3716, 0.1232, 0.6526], ["Ta", 0.2623, 0.0008, 0.6264], ["Ta", 0.3276, 0.3153, 0.9169], ["N", 0.143, 0.6035, 0.9733], ["Ta", 0.4033, 0.3393, 0.5205], ["O", 0.7811, 0.4435, 0.5666], ["O", 0.9926, 0.9792, 0.7939], ["Ta", 0.8494, 0.8029, 0.9312], ["O", 0.196, 0.4652, 0.7871], ["O", 0.7396, 0.2427, 0.7671], ["Ta", 0.3325, 0.5441, 0.7612], ["O", 0.7844, 0.7823, 0.4874], ["Ta", 0.3896, 0.5821, 0.568], ["O", 0.2651, 0.3379, 0.6431], ["O", 0.969, 0.1784, 0.9549], ["Ta", 0.7299, 0.55, 0.9029], ["N", 0.865, 0.9545, 0.8844], ["Ta", 0.9008, 0.8538, 0.758], ["O", 0.7875, 0.1374, 0.8422], ["O", 0.5005, 0.4265, 0.4804], ["O", 0.13, 0.633, 0.4571], ["Ta", 0.618, 0.0701, 0.55], ["O", 0.5175, 0.1407, 0.7972], ["Ta", 0.9059, 0.588, 0.8306], ["N", 0.163, 0.0217, 0.9702], ["Ta", 0.8207, 0.3186, 0.8192], ["O", 0.7857, 0.298, 0.4804], ["N", 0.8331, 0.4492, 0.866], ["Ta", 0.1594, 0.5633, 0.9102], ["O", 0.3049, 0.9688, 0.5705], ["O", 0.6285, 0.1379, 0.4506], ["O", 0.6894, 0.2235, 0.5859], ["Ta", 0.642, 0.4132, 0.605], ["N", 0.4411, 0.4037, 0.8845], ["O", 0.5837, 0.099, 0.8881], ["Ta", 0.3385, 0.0737, 0.7559], ["Ta", 0.832, 0.9184, 0.5218], ["N", 0.5726, 0.3085, 0.6527], ["Ta", 0.5197, 0.006, 0.9393], ["O", 0.057, 0.4184, 0.6339], ["O", 0.5079, 0.6774, 0.9653], ["N", 0.4478, 0.7391, 0.5567], ["N", 0.7913, 0.6363, 0.9547], ["O", 0.6328, 0.6157, 0.457], ["Ta", 0.2155, 0.5022, 0.6679], ["N", 0.9509, 0.8892, 0.5647], ["O", 0.8253, 0.6958, 0.8755], ["Ta", 0.6995, 0.9904, 0.8654], ["O", 0.9459, 0.9746, 0.4792], ["Ta", 0.9429, 0.3957, 0.6837], ["N", 0.9642, 0.4842, 0.4945], ["N", 0.0192, 0.7937, 0.9417], ["N", 0.0988, 0.0457, 0.881], ["O", 0.2044, 0.2079, 0.7682], ["O", 0.4161, 0.2175, 0.7284], ["Ta", 0.7151, 0.1588, 0.6433], ["Ta", 0.6499, 0.1014, 0.7557], ["O", 0.0302, 0.845, 0.7209], ["O", 0.5825, 0.0345, 0.617], ["O", 0.3061, 0.992, 0.8091], ["N", 0.4199, 0.9068, 0.9826], ["O", 0.8789, 0.3902, 0.9818], ["Ta", 0.5235, 0.9476, 0.6703], ["O", 0.9987, 0.2857, 0.5582], ["Ta", 0.0856, 0.3269, 0.7717], ["O", 0.4281, 0.4051, 0.7924], ["O", 0.7318, 0.6127, 0.8025], ["O", 0.8288, 0.2886, 0.6557], ["N", 0.2913, 0.8133, 0.4826], ["O", 0.376, 0.9686, 0.9017], ["Ta", 0.4132, 0.2877, 0.6744], ["O", 0.4274, 0.1914, 0.9541], ["O", 0.9407, 0.7363, 0.7971], ["N", 0.581, 0.6247, 0.8781], ["Ta", 0.1983, 0.8153, 0.6953], ["O", 0.1373, 0.1361, 0.6187], ["N", 0.6184, 0.0976, 0.9824], ["Ta", 0.481, 0.299, 0.8329], ["O", 0.2696, 0.6975, 0.7407], ["O", 0.623, 0.4599, 0.9377], ["Ta", 0.879, 0.3707, 0.524], ["O", 0.3092, 0.5057, 0.5245], ["O", 0.6616, 0.5605, 0.6378], ["Ta", 0.0224, 0.0143, 0.9405], ["O", 0.4787, 0.9815, 0.734], ["N", 0.352, 0.8803, 0.6633], ["O", 0.497, 0.205, 0.5381], ["N", 0.513, 0.9855, 0.5016], ["N", 0.8568, 0.9392, 0.9718], ["O", 0.3017, 0.2702, 0.4789], ["N", 0.3349, 0.2033, 0.8645], ["Ta", 0.4645, 0.546, 0.9272], ["O", 0.0528, 0.5976, 0.8627], ["O", 0.2931, 0.5698, 0.6173], ["N", 0.6447, 0.0864, 0.6949]]}, "structure_after_r2scan": {"lattice_angstrom": [[10.99, 0.0, 0.0], [0.0, 10.99, 0.0], [0.0, 0.0, 31.283]], "sites_fractional": [["Si", 0.0164, 0.0255, 0.4358], ["Si", 0.2234, 0.2206, 0.4347], ["Si", 0.0191, 0.5354, 0.4439], ["Si", 0.2294, 0.7347, 0.4393], ["Si", 0.5236, 0.0288, 0.445], ["Si", 0.731, 0.2356, 0.4338], ["Si", 0.5308, 0.5165, 0.4366], ["Si", 0.7283, 0.7247, 0.441], ["Ge", 0.1166, 0.3794, 0.3994], ["Si", 0.3764, 0.1199, 0.3969], ["Ge", 0.1204, 0.8731, 0.3955], ["Si", 0.3765, 0.6263, 0.3989], ["Ge", 0.6267, 0.3772, 0.3909], ["Si", 0.8769, 0.1306, 0.3935], ["Ge", 0.619, 0.8741, 0.4005], ["Si", 0.8781, 0.6309, 0.3975], ["Si", 0.9997, 0.2548, 0.3508], ["Ge", 0.2517, 0.9979, 0.351], ["Si", 0.9968, 0.7507, 0.3507], ["Ge", 0.2522, 0.4999, 0.3529], ["Si", 0.4958, 0.2472, 0.3509], ["Ge", 0.7493, 0.9976, 0.3523], ["Si", 0.4972, 0.75, 0.3528], ["Ge", 0.7583, 0.5056, 0.3501], ["Si", 0.1236, 0.1264, 0.3074], ["Si", 0.3764, 0.3736, 0.3074], ["Si", 0.1236, 0.6264, 0.3074], ["Si", 0.3764, 0.8736, 0.3074], ["Si", 0.6236, 0.1264, 0.3074], ["Si", 0.8764, 0.3736, 0.3074], ["Si", 0.6236, 0.6264, 0.3074], ["Si", 0.8764, 0.8736, 0.3074], ["Si", 0.9986, 0.0014, 0.2645], ["Si", 0.2514, 0.2486, 0.2645], ["Si", 0.9986, 0.5014, 0.2645], ["Si", 0.2514, 0.7486, 0.2645], ["Si", 0.4986, 0.0014, 0.2645], ["Si", 0.7514, 0.2486, 0.2645], ["Si", 0.4986, 0.5014, 0.2645], ["Si", 0.7514, 0.7486, 0.2645], ["Ge", 0.1236, 0.3736, 0.2205], ["Si", 0.3764, 0.1264, 0.2205], ["Ge", 0.1236, 0.8736, 0.2205], ["Si", 0.3764, 0.6264, 0.2205], ["Ge", 0.6236, 0.3736, 0.2205], ["Si", 0.8764, 0.1264, 0.2205], ["Ge", 0.6236, 0.8736, 0.2205], ["Si", 0.8764, 0.6264, 0.2205], ["Si", 0.9986, 0.2486, 0.1757], ["Ge", 0.2514, 0.0014, 0.1757], ["Si", 0.9986, 0.7486, 0.1757], ["Ge", 0.2514, 0.5014, 0.1757], ["Si", 0.4986, 0.2486, 0.1757], ["Ge", 0.7514, 0.0014, 0.1757], ["Si", 0.4986, 0.7486, 0.1757], ["Ge", 0.7514, 0.5014, 0.1757], ["Si", 0.1236, 0.1264, 0.1317], ["Si", 0.3764, 0.3736, 0.1317], ["Si", 0.1236, 0.6264, 0.1317], ["Si", 0.3764, 0.8736, 0.1317], ["Si", 0.6236, 0.1264, 0.1317], ["Si", 0.8764, 0.3736, 0.1317], ["Si", 0.6236, 0.6264, 0.1317], ["Si", 0.8764, 0.8736, 0.1317], ["Si", 0.9987, 0.0018, 0.0866], ["Si", 0.25, 0.2478, 0.0889], ["Si", 0.0068, 0.4949, 0.0879], ["Si", 0.2454, 0.7509, 0.092], ["Si", 0.5045, 0.9945, 0.0891], ["Si", 0.7404, 0.2599, 0.0879], ["Si", 0.5001, 0.5012, 0.0867], ["Si", 0.7597, 0.7445, 0.0887], ["Ge", 0.1207, 0.3585, 0.0406], ["Si", 0.3807, 0.1265, 0.0486], ["Ge", 0.1249, 0.8637, 0.0434], ["Si", 0.3723, 0.637, 0.0496], ["Ge", 0.6177, 0.3814, 0.0348], ["Si", 0.8696, 0.1387, 0.0473], ["Ge", 0.63, 0.8612, 0.0446], ["Si", 0.902, 0.6366, 0.0453], ["Si", 0.9535, 0.2749, 0.9965], ["Ge", 0.2716, 0.984, 0.0058], ["Si", 0.0462, 0.7171, 0.9923], ["Ge", 0.2508, 0.5065, 0.0067], ["Si", 0.5128, 0.21, 0.9968], ["Ge", 0.7458, 0.0107, 0.0048], ["Si", 0.4711, 0.7735, 0.0026], ["Ge", 0.7804, 0.5166, 0.0007], ["O", 0.2228, 0.9778, 0.7277], ["O", 0.2946, 0.6321, 0.9006], ["O", 0.0846, 0.4586, 0.7079], ["Ta", 0.2558, 0.0471, 0.8658], ["N", 0.495, 0.4513, 0.5679], ["O", 0.7582, 0.0864, 0.5171], ["O", 0.6207, 0.3256, 0.8354], ["O", 0.1221, 0.1217, 0.4519], ["N", 0.1031, 0.9187, 0.6439], ["O", 0.7408, 0.9788, 0.7667], ["N", 0.3573, 0.4438, 0.9645], ["O", 0.9542, 0.2846, 0.7242], ["Ta", 0.9426, 0.0645, 0.8391], ["O", 0.8341, 0.0495, 0.6347], ["O", 0.63, 0.8991, 0.9188], ["O", 0.7648, 0.7656, 0.7228], ["O", 0.5949, 0.8174, 0.6677], ["N", 0.9682, 0.236, 0.8159], ["Ta", 0.9352, 0.9136, 0.6217], ["O", 0.6072, 0.861, 0.8294], ["O", 0.6819, 0.9126, 0.5565], ["Ta", 0.7414, 0.68, 0.6696], ["N", 0.3409, 0.4736, 0.7021], ["O", 0.8509, 0.7666, 0.6364], ["O", 0.9011, 0.4438, 0.7882], ["O", 0.2606, 0.3116, 0.5589], ["O", 0.4395, 0.6396, 0.7882], ["Ta", 0.3798, 0.8765, 0.5229], ["Ta", 0.1262, 0.299, 0.592], ["Ta", 0.5756, 0.6883, 0.8205], ["O", 0.1404, 0.6766, 0.6649], ["N", 0.8362, 0.5441, 0.6868], ["N", 0.1539, 0.4069, 0.9111], ["O", 0.3576, 0.1306, 0.6473], ["Ta", 0.2466, 0.0082, 0.6226], ["Ta", 0.3056, 0.323, 0.9175], ["N", 0.138, 0.5991, 0.9758], ["Ta", 0.3992, 0.3432, 0.5169], ["O", 0.7672, 0.4505, 0.5639], ["O", 0.9737, 0.9723, 0.7917], ["Ta", 0.846, 0.7906, 0.9287], ["O", 0.1701, 0.4649, 0.7835], ["O", 0.7156, 0.2414, 0.7657], ["Ta", 0.3105, 0.543, 0.7593], ["O", 0.7814, 0.7821, 0.4859], ["Ta", 0.378, 0.5859, 0.5635], ["O", 0.2463, 0.342, 0.6424], ["O", 0.9664, 0.1869, 0.9537], ["Ta", 0.7092, 0.5441, 0.902], ["N", 0.8504, 0.9454, 0.8802], ["Ta", 0.8838, 0.8519, 0.7556], ["O", 0.7719, 0.1365, 0.8424], ["O", 0.4997, 0.4247, 0.4765], ["O", 0.1273, 0.6338, 0.4542], ["Ta", 0.6116, 0.071, 0.547], ["O", 0.4864, 0.1429, 0.7938], ["Ta", 0.8892, 0.5848, 0.8288], ["N", 0.1579, 0.0218, 0.9646], ["Ta", 0.7965, 0.3129, 0.8181], ["O", 0.7832, 0.2973, 0.4782], ["N", 0.8107, 0.4445, 0.863], ["Ta", 0.1367, 0.5762, 0.912], ["O", 0.2892, 0.9676, 0.5675], ["O", 0.624, 0.1395, 0.4468], ["O", 0.6817, 0.2229, 0.582], ["Ta", 0.6302, 0.424, 0.6021], ["N", 0.4124, 0.4109, 0.8815], ["O", 0.5647, 0.0951, 0.8846], ["Ta", 0.3218, 0.0831, 0.757], ["Ta", 0.8278, 0.9201, 0.5194], ["N", 0.5579, 0.3126, 0.6481], ["Ta", 0.5047, 0.009, 0.9385], ["O", 0.0417, 0.4275, 0.6288], ["O", 0.4946, 0.6803, 0.9624], ["N", 0.4416, 0.7419, 0.5532], ["N", 0.7776, 0.6293, 0.9526], ["O", 0.6312, 0.6164, 0.454], ["Ta", 0.2013, 0.513, 0.6646], ["N", 0.9449, 0.9, 0.5639], ["O", 0.8084, 0.6905, 0.8733], ["Ta", 0.6805, 0.9822, 0.8651], ["O", 0.9436, 0.973, 0.477], ["Ta", 0.9308, 0.4063, 0.6787], ["N", 0.9526, 0.4916, 0.4905], ["N", 0.0119, 0.7609, 0.9386], ["N", 0.0793, 0.0503, 0.8785], ["O", 0.1867, 0.2093, 0.7644], ["O", 0.3985, 0.2206, 0.7239], ["Ta", 0.7011, 0.1683, 0.6405], ["Ta", 0.6256, 0.099, 0.7528], ["O", 0.0106, 0.8461, 0.7176], ["O", 0.5692, 0.0398, 0.6143], ["O", 0.2874, 0.9986, 0.8097], ["N", 0.4107, 0.9055, 0.9814], ["O", 0.8759, 0.3921, 0.9801], ["Ta", 0.5076, 0.9569, 0.6679], ["O", 0.9953, 0.2957, 0.5525], ["Ta", 0.0606, 0.3251, 0.77], ["O", 0.4018, 0.402, 0.7897], ["O", 0.7108, 0.6141, 0.8001], ["O", 0.8126, 0.3, 0.6512], ["N", 0.2866, 0.8195, 0.4793], ["O", 0.3607, 0.9682, 0.9018], ["Ta", 0.3977, 0.2945, 0.6712], ["O", 0.4211, 0.1922, 0.9525], ["O", 0.9228, 0.7261, 0.7919], ["N", 0.5638, 0.6225, 0.8759], ["Ta", 0.1849, 0.8237, 0.6933], ["O", 0.1244, 0.1421, 0.6118], ["N", 0.6139, 0.0987, 0.9793], ["Ta", 0.4543, 0.3016, 0.8326], ["O", 0.2464, 0.6952, 0.7375], ["O", 0.6001, 0.456, 0.9347], ["Ta", 0.8697, 0.3799, 0.5211], ["O", 0.3084, 0.5147, 0.5172], ["O", 0.6394, 0.5713, 0.6339], ["Ta", 0.0109, 0.0254, 0.939], ["O", 0.4647, 0.9899, 0.7315], ["N", 0.3365, 0.8881, 0.6605], ["O", 0.4909, 0.2081, 0.5339], ["N", 0.5071, 0.9877, 0.4989], ["N", 0.8573, 0.9355, 0.9671], ["O", 0.2954, 0.2725, 0.4764], ["N", 0.3155, 0.2054, 0.8652], ["Ta", 0.4437, 0.5522, 0.9248], ["O", 0.0332, 0.5953, 0.8604], ["O", 0.2738, 0.5662, 0.6111], ["N", 0.6312, 0.0919, 0.6918]]}, "definitions": "The barrier for holes is the channel's valence edge less the insulator's, and that for electrons is the insulator's conduction edge less the channel's. By our own rule, the glass's valence edge passes over one filled level for every 20 anions, which in oxides usually puts it 0.2 to 0.7 eV under the highest, and with nitrogen can put it further. Its conduction edge passes over up to as many empty levels that are spread over fewer than ten atoms.", "run_times": ["r²SCAN and HSE06 on the channel's crystal in our DFT code (8 atoms): 120 s on 16 vCPUs (Intel Xeon).", "melt, quench and vibrations of the glass with PET-MAD, 6 runs (98 atoms): 1,614 to 2,679 s each on 4 vCPUs (AMD EPYC).", "r²SCAN relaxation of the glass in our DFT code, 6 runs (98 atoms): 198 to 735 s each on 16 vCPUs (AMD EPYC, Intel Xeon).", "levels of the glass in our DFT code, once with HSE06 and twice with dielectric-dependent PBE0, 6 runs (98 atoms): 195 to 745 s each on 16 vCPUs (AMD EPYC, Intel Xeon).", "melt and quench of the insulator on the channel with PET-MAD, 10 runs (216 atoms): 876 to 1,719 s each on 16 vCPUs (AMD EPYC).", "r²SCAN relaxation of the stack in our DFT code, 10 runs (216 atoms): 180 to 550 s each on 16 vCPUs (AMD EPYC, Intel Xeon)."]}